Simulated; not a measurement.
{"formula": "MoSe2", "space_group": "R3m", "property": "Bader charges", "method": {"name": "r²SCAN+rVV10, with Bader's analysis of the density", "program": "our DFT code", "known_error": "In our tests on over 100 crystals, our DFT code's and VASP's mean charges of an element differed by 0.01 e in the median, and by about 0.3 e at most, in perchlorates, where our DFT code's match a calculation with all the electrons."}, "notes": ["A Bader charge is not an oxidation state: in a salt it's usually smaller, and in an alloy it also counts how the atoms share the space.", "Our own script averages the atoms' charges, and gives any maximum of the density on a bond between two like atoms of a non-metal or metalloid to those atoms."], "caution": "The crystal's structure or ground state is in some doubt; see the notes after the results.", "structure": {"cell": {"a": 3.308, "c": 19.604}, "sites": [["Mo", "3a", 0, 0, 0], ["Se", "3a", 0, 0, 0.2489], ["Se", "3a", 0, 0, 0.4178]], "relaxed_in": "r²SCAN+rVV10", "starting_structure": "a calculated one from the Open Quantum Materials Database"}, "values": {"mean_charges_e": {"Mo": 1.06, "Se": -0.53}, "mean_basin_volumes_Å3": {"Mo": 13.8, "Se": 24.1}}, "ground_state": {"method": "r²SCAN+rVV10", "program": "our DFT code", "energy_above_hull_meV_per_atom": 0, "magnetic_order": "none"}, "notes_on_the_results": {"notes": ["The remaining notes are on the crystal's structure and ground state.", "At its size, the gap in r²SCAN+rVV10 is typically 20 to 40% too narrow, by our tests, and can be under half the real one."]}, "run_times": {"this_property": ["Our DFT code, r²SCAN+rVV10 single point with Bader charges (3 atoms, 722 k-points): 8 s on 4 vCPUs (AMD EPYC)."]}}